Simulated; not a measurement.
{"formula": "C22H44N2O4", "space_group": "P-1", "property": "orbital make-up of the electronic states", "method": {"name": "r²SCAN+rVV10, with Löwdin's projections of the states", "program": "our DFT code", "known_error": "In our tests on 61 crystals, our DFT code and VASP agreed within 0.05 eV on a centre and 1 point on a share nine times in ten, but another choice of orbitals often changes a share by 10 to 60% of itself, and typically moves a centre by 0.1 eV, or by 0.3 for an early metal's d and 0.7 for a metal's p."}, "notes": ["Our DFT code projects the states on free atoms' orbitals, made orthogonal by Löwdin's method, and our own script averages over energy, so counts and shares are approximate.", "A shell's centre is the mean energy of the middle 80% of its filled states, over all its element's atoms, and its marks are the means around their 10% and 90% points. Its count includes its share of the bonds, so a formally empty shell has one too.", "What a shell has below the lowest energy that is counted, as in the 2s bands of N, O and F, is left out, so its count can be short.", "Energies are from the valence-band top, and states are counted down to −12 eV. A shell may have gaps between its marks, so its centre is a mean and needn't be a level. Weight in a distant band can pull a mark far out, and the centre too.", "The shares of the highest filled and the lowest empty state are means over any states that are degenerate with them. Those within 0.3 eV can differ, since a flatter band nearby can outweigh that state.", "The rest of the states lies in shells that aren't named, such as most elements' outer s, or in no orbital, as between the atoms.", "The remaining notes are on the crystal's structure and ground state.", "In a crystal of molecules, the gap in r²SCAN+rVV10 was typically 35 to 45% narrower than by G₀W₀ in our tests."], "values": {"filled_shells": {"C 2p": {"electrons_per_atom": 2.9, "centre_eV": -4.22, "lower_mark_eV": -8.1, "upper_mark_eV": -1.8}, "H 1s": {"electrons_per_atom": 0.7, "centre_eV": -4.5, "lower_mark_eV": -9.4, "upper_mark_eV": -1.8}, "O 2p": {"electrons_per_atom": 4.5, "centre_eV": -3.31, "lower_mark_eV": -7.7, "upper_mark_eV": -0.7}, "N 2p": {"electrons_per_atom": 3.8, "centre_eV": -4.65, "lower_mark_eV": -9.5, "upper_mark_eV": -0.1}}, "shares_within_0.3_eV_of_the_valence_band_top_percent": {"N 2p": 56, "O 2p": 22, "H 1s": 13, "C 2p": 8, "the rest": 2}, "shares_within_0.3_eV_of_the_conduction_band_bottom_percent": {"H 1s": 38, "C 2p": 23, "O 2p": 2, "N 2p": 1, "the rest": 37}, "shares_of_the_highest_filled_state_percent": {"N 2p": 55, "O 2p": 22, "H 1s": 13, "C 2p": 8, "the rest": 1}, "shares_of_the_lowest_empty_state_percent": {"H 1s": 41, "C 2p": 21, "the rest": 37}}, "structure": {"cell": {"a": 4.934, "b": 5.322, "c": 22.726, "alpha": 96.26, "beta": 90.13, "gamma": 112.98}, "sites": [["C", "2i", -0.017, 0.3955, 0.3059], ["C", "2i", 0.0798, 0.7414, 0.922], ["C", "2i", 0.1099, 0.9485, 0.8786], ["C", "2i", 0.2092, 0.3429, 0.0468], ["C", "2i", 0.2769, 0.9391, 0.6271], ["C", "2i", 0.2669, 0.477, 0.2733], ["C", "2i", 0.2935, 0.6878, 0.2312], ["C", "2i", 0.3722, 0.3995, 0.5151], ["C", "2i", 0.3948, 0.0285, 0.8459], ["C", "2i", 0.4207, 0.2293, 0.8013], ["C", "2i", 0.4835, 0.2714, 0.5606], ["H", "2i", -0.0265, 0.5759, 0.3328], ["H", "2i", 0.0788, 0.136, 0.1536], ["H", "2i", 0.0989, 0.5589, 0.8981], ["H", "2i", 0.0966, 0.1334, 0.9028], ["H", "2i", 0.147, 0.1473, 0.3516], ["H", "2i", 0.2078, 0.6847, 0.7256], ["H", "2i", 0.1055, 0.6045, 0.1988], ["H", "2i", 0.2287, 0.4934, 0.0163], ["H", "2i", 0.2297, 0.1653, 0.0213], ["H", "2i", 0.2665, 0.8284, 0.9546], ["H", "2i", 0.2237, 0.238, 0.4822], ["H", "2i", 0.2332, 0.1397, 0.7688], ["H", "2i", 0.2443, 0.5067, 0.5374], ["H", "2i", 0.2774, 0.2925, 0.2485], ["H", "2i", 0.2802, 0.8702, 0.2562], ["H", "2i", 0.3973, 0.4336, 0.0788], ["H", "2i", 0.4101, 0.8423, 0.823], ["H", "2i", 0.3604, 0.5708, 0.4072], ["H", "2i", 0.4033, 0.4145, 0.8243], ["H", "2i", 0.4065, 0.8573, 0.4595], ["H", "2i", 0.4555, 0.5582, 0.3054], ["H", "2i", 0.4166, 0.8825, 0.1218], ["O", "2i", 0.2319, 0.1063, 0.591], ["O", "2i", 0.5092, 0.9075, 0.6315], ["N", "2i", 0.0354, 0.815, 0.6567]], "relaxed_in": "r²SCAN+rVV10", "starting_structure": "a measured one from the Crystallography Open Database"}, "ground_state": {"method": "r²SCAN+rVV10", "program": "our DFT code", "energy_above_hull_meV_per_atom": 72, "magnetic_order": "none"}, "run_times": {"this_property": ["Our DFT code, r²SCAN+rVV10 single point with density of states (72 atoms, 90 k-points, 432-point k-mesh for the density of states): 2.5 min on 16 vCPUs (AMD EPYC)."]}}